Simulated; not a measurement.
{"series": "A molecule parts over two of the surface's atoms (the proton's relay: none; the surface: bare anatase TiO₂(101); the atoms to which its halves are drawn: Ti and O)", "what_changes": "the etchant", "about": "These values are gathered from the members' own records, and the series may have further members that aren't given here. A pair of members is compared in the methods that have both. The methods disagree on it if two put it in opposite orders, each by more than any stated margin, and it's otherwise too close to tell if one is within that margin. Signs are counted likewise. A percentage is null where the mean size is within the margin. Agreement between methods doesn't show that they're right.", "quantities": [{"quantity": "the barrier from the lowest earlier minimum on the surface to the saddle, in eV", "methods_and_checks": ["Plane-wave PAW DFT on slabs in the DFT code, with no zero-point terms. A learned potential proposed the structures, r²SCAN+rVV10 converged them, and any other method is a single point on those. This sort of step hasn't been checked against measurements. Where 17 saddles from the same search were set against experiments, mostly for small molecules on silicon and metals, r²SCAN+rVV10's energy from the gas was off by 0.38 eV on average (70% of their mean size), and too low in 16. RPBE has no dispersion term, so can put a state that dispersion binds, as it does a large adsorbed molecule, far too high. The methods' agreement is therefore also counted without it."], "members": [{"member": "HBr", "note": "A path with no barrier was found."}, {"member": "HCl", "r²SCAN+rVV10": 0.02, "HSE06-D3(BJ)": 0.05, "rev-vdW-DF2": 0.03, "RPBE": 0.07, "ωB97M-V": 0.12}, {"member": "HF", "r²SCAN+rVV10": 0.15, "HSE06-D3(BJ)": 0.24, "rev-vdW-DF2": 0.12, "RPBE": 0.2, "ωB97M-V": 0.26}], "agreement": {"margin": 0.03, "all methods but RPBE": {"on_each_member's_sign": {"agree": 1, "disagree": 0, "too_close_to_tell": 1}, "on_each_pair's_order": {"agree": 1, "disagree": 0}}, "all methods": {"on_each_member's_sign": {"agree": 1, "disagree": 0, "too_close_to_tell": 1}, "on_each_pair's_order": {"agree": 1, "disagree": 0}}, "HSE06-D3(BJ) against r²SCAN+rVV10": {"on_each_member's_sign": {"agree": 1, "disagree": 0, "too_close_to_tell": 1}, "on_each_pair's_order": {"agree": 1, "disagree": 0}, "mean_difference": 0.06, "mean_absolute_difference_as_percent_of_the_mean_size": 70.6, "mean_absolute_difference_in_changes_between_members_as_percent_of_their_mean_size": 46.2}, "rev-vdW-DF2 against r²SCAN+rVV10": {"on_each_member's_sign": {"agree": 1, "disagree": 0, "too_close_to_tell": 1}, "on_each_pair's_order": {"agree": 1, "disagree": 0}, "mean_difference": -0.01, "mean_absolute_difference_as_percent_of_the_mean_size": 23.5, "mean_absolute_difference_in_changes_between_members_as_percent_of_their_mean_size": 30.8}, "ωB97M-V against r²SCAN+rVV10": {"on_each_member's_sign": {"agree": 1, "disagree": 0, "too_close_to_tell": 1}, "on_each_pair's_order": {"agree": 1, "disagree": 0}, "mean_difference": 0.105, "mean_absolute_difference_as_percent_of_the_mean_size": 123.5, "mean_absolute_difference_in_changes_between_members_as_percent_of_their_mean_size": 7.7}, "RPBE against r²SCAN+rVV10": {"on_each_member's_sign": {"agree": 1, "disagree": 0, "too_close_to_tell": 1}, "on_each_pair's_order": {"agree": 1, "disagree": 0}, "mean_difference": 0.05, "mean_absolute_difference_as_percent_of_the_mean_size": 58.8, "mean_absolute_difference_in_changes_between_members_as_percent_of_their_mean_size": 0.0}}}, {"quantity": "the largest rise on the whole way from the reactants to the products, any desorption included, in eV", "methods_and_checks": ["Plane-wave PAW DFT on slabs in the DFT code, with no zero-point terms. A learned potential proposed the structures, r²SCAN+rVV10 converged them, and any other method is a single point on those. This sort of step hasn't been checked against measurements. Where 17 saddles from the same search were set against experiments, mostly for small molecules on silicon and metals, r²SCAN+rVV10's energy from the gas was off by 0.38 eV on average (70% of their mean size), and too low in 16. RPBE has no dispersion term, so can put a state that dispersion binds, as it does a large adsorbed molecule, far too high. The methods' agreement is therefore also counted without it."], "members": [{"member": "HBr", "note": "A path with no barrier was found. The rise from the adsorbed complex is unknown."}, {"member": "HCl", "r²SCAN+rVV10": 0.02, "HSE06-D3(BJ)": 0.05, "rev-vdW-DF2": 0.03, "RPBE": 0.07, "ωB97M-V": 0.12}, {"member": "HF", "r²SCAN+rVV10": 0.15, "HSE06-D3(BJ)": 0.24, "rev-vdW-DF2": 0.12, "RPBE": 0.2, "ωB97M-V": 0.26}], "agreement": {"margin": 0.03, "all methods but RPBE": {"on_each_member's_sign": {"agree": 1, "disagree": 0, "too_close_to_tell": 1}, "on_each_pair's_order": {"agree": 1, "disagree": 0}}, "all methods": {"on_each_member's_sign": {"agree": 1, "disagree": 0, "too_close_to_tell": 1}, "on_each_pair's_order": {"agree": 1, "disagree": 0}}, "HSE06-D3(BJ) against r²SCAN+rVV10": {"on_each_member's_sign": {"agree": 1, "disagree": 0, "too_close_to_tell": 1}, "on_each_pair's_order": {"agree": 1, "disagree": 0}, "mean_difference": 0.06, "mean_absolute_difference_as_percent_of_the_mean_size": 70.6, "mean_absolute_difference_in_changes_between_members_as_percent_of_their_mean_size": 46.2}, "rev-vdW-DF2 against r²SCAN+rVV10": {"on_each_member's_sign": {"agree": 1, "disagree": 0, "too_close_to_tell": 1}, "on_each_pair's_order": {"agree": 1, "disagree": 0}, "mean_difference": -0.01, "mean_absolute_difference_as_percent_of_the_mean_size": 23.5, "mean_absolute_difference_in_changes_between_members_as_percent_of_their_mean_size": 30.8}, "ωB97M-V against r²SCAN+rVV10": {"on_each_member's_sign": {"agree": 1, "disagree": 0, "too_close_to_tell": 1}, "on_each_pair's_order": {"agree": 1, "disagree": 0}, "mean_difference": 0.105, "mean_absolute_difference_as_percent_of_the_mean_size": 123.5, "mean_absolute_difference_in_changes_between_members_as_percent_of_their_mean_size": 7.7}, "RPBE against r²SCAN+rVV10": {"on_each_member's_sign": {"agree": 1, "disagree": 0, "too_close_to_tell": 1}, "on_each_pair's_order": {"agree": 1, "disagree": 0}, "mean_difference": 0.05, "mean_absolute_difference_as_percent_of_the_mean_size": 58.8, "mean_absolute_difference_in_changes_between_members_as_percent_of_their_mean_size": 0.0}}}, {"quantity": "the saddle's energy from the gas, in eV", "methods_and_checks": ["Plane-wave PAW DFT on slabs in the DFT code, with no zero-point terms. A learned potential proposed the structures, r²SCAN+rVV10 converged them, and any other method is a single point on those. This sort of step hasn't been checked against measurements. Where 17 saddles from the same search were set against experiments, mostly for small molecules on silicon and metals, r²SCAN+rVV10's energy from the gas was off by 0.38 eV on average (70% of their mean size), and too low in 16. RPBE has no dispersion term, so can put a state that dispersion binds, as it does a large adsorbed molecule, far too high. The methods' agreement is therefore also counted without it."], "members": [{"member": "HBr", "note": "A path with no barrier was found."}, {"member": "HCl", "r²SCAN+rVV10": -0.56, "HSE06-D3(BJ)": -0.52, "rev-vdW-DF2": -0.46, "RPBE": 0.05, "ωB97M-V": -0.41}, {"member": "HF", "r²SCAN+rVV10": -0.55, "HSE06-D3(BJ)": -0.32, "rev-vdW-DF2": -0.45, "RPBE": -0.01, "ωB97M-V": -0.36}], "agreement": {"margin": 0.03, "all methods but RPBE": {"on_each_member's_sign": {"agree": 2, "disagree": 0}, "on_each_pair's_order": {"agree": 0, "disagree": 0, "too_close_to_tell": 1}}, "all methods": {"on_each_member's_sign": {"agree": 0, "disagree": 1, "too_close_to_tell": 1}, "on_each_pair's_order": {"agree": 0, "disagree": 1}}, "HSE06-D3(BJ) against r²SCAN+rVV10": {"on_each_member's_sign": {"agree": 2, "disagree": 0}, "on_each_pair's_order": {"agree": 0, "disagree": 0, "too_close_to_tell": 1}, "mean_difference": 0.135, "mean_absolute_difference_as_percent_of_the_mean_size": 24.3, "mean_absolute_difference_in_changes_between_members_as_percent_of_their_mean_size": null}, "rev-vdW-DF2 against r²SCAN+rVV10": {"on_each_member's_sign": {"agree": 2, "disagree": 0}, "on_each_pair's_order": {"agree": 0, "disagree": 0, "too_close_to_tell": 1}, "mean_difference": 0.1, "mean_absolute_difference_as_percent_of_the_mean_size": 18.0, "mean_absolute_difference_in_changes_between_members_as_percent_of_their_mean_size": null}, "ωB97M-V against r²SCAN+rVV10": {"on_each_member's_sign": {"agree": 2, "disagree": 0}, "on_each_pair's_order": {"agree": 0, "disagree": 0, "too_close_to_tell": 1}, "mean_difference": 0.17, "mean_absolute_difference_as_percent_of_the_mean_size": 30.6, "mean_absolute_difference_in_changes_between_members_as_percent_of_their_mean_size": null}, "RPBE against r²SCAN+rVV10": {"on_each_member's_sign": {"agree": 0, "disagree": 1, "too_close_to_tell": 1}, "on_each_pair's_order": {"agree": 0, "disagree": 0, "too_close_to_tell": 1}, "mean_difference": 0.575, "mean_absolute_difference_as_percent_of_the_mean_size": 103.6, "mean_absolute_difference_in_changes_between_members_as_percent_of_their_mean_size": null}}}, {"quantity": "the adsorption energy, in eV", "methods_and_checks": ["Plane-wave PAW DFT on slabs in the DFT code, with no zero-point terms. A learned potential proposed the structures, r²SCAN+rVV10 converged them, and any other method is a single point on those. This sort of step hasn't been checked against measurements. Where 17 saddles from the same search were set against experiments, mostly for small molecules on silicon and metals, r²SCAN+rVV10's energy from the gas was off by 0.38 eV on average (70% of their mean size), and too low in 16. RPBE has no dispersion term, so can put a state that dispersion binds, as it does a large adsorbed molecule, far too high. The methods' agreement is therefore also counted without it."], "members": [{"member": "HBr", "r²SCAN+rVV10": -0.44, "HSE06-D3(BJ)": -0.48, "rev-vdW-DF2": -0.35, "RPBE": 0.05, "ωB97M-V": -0.44}, {"member": "HCl", "r²SCAN+rVV10": -0.59, "HSE06-D3(BJ)": -0.57, "rev-vdW-DF2": -0.49, "RPBE": -0.02, "ωB97M-V": -0.53}, {"member": "HF", "r²SCAN+rVV10": -0.7, "HSE06-D3(BJ)": -0.56, "rev-vdW-DF2": -0.57, "RPBE": -0.21, "ωB97M-V": -0.63}], "agreement": {"margin": 0.03, "all methods but RPBE": {"on_each_member's_sign": {"agree": 3, "disagree": 0}, "on_each_pair's_order": {"agree": 2, "disagree": 0, "too_close_to_tell": 1}}, "all methods": {"on_each_member's_sign": {"agree": 1, "disagree": 1, "too_close_to_tell": 1}, "on_each_pair's_order": {"agree": 2, "disagree": 0, "too_close_to_tell": 1}}, "HSE06-D3(BJ) against r²SCAN+rVV10": {"on_each_member's_sign": {"agree": 3, "disagree": 0}, "on_each_pair's_order": {"agree": 2, "disagree": 0, "too_close_to_tell": 1}, "mean_difference": 0.04, "mean_absolute_difference_as_percent_of_the_mean_size": 11.6, "mean_absolute_difference_in_changes_between_members_as_percent_of_their_mean_size": 69.2}, "rev-vdW-DF2 against r²SCAN+rVV10": {"on_each_member's_sign": {"agree": 3, "disagree": 0}, "on_each_pair's_order": {"agree": 3, "disagree": 0}, "mean_difference": 0.107, "mean_absolute_difference_as_percent_of_the_mean_size": 18.5, "mean_absolute_difference_in_changes_between_members_as_percent_of_their_mean_size": 15.4}, "ωB97M-V against r²SCAN+rVV10": {"on_each_member's_sign": {"agree": 3, "disagree": 0}, "on_each_pair's_order": {"agree": 3, "disagree": 0}, "mean_difference": 0.0433, "mean_absolute_difference_as_percent_of_the_mean_size": 7.5, "mean_absolute_difference_in_changes_between_members_as_percent_of_their_mean_size": 26.9}, "RPBE against r²SCAN+rVV10": {"on_each_member's_sign": {"agree": 1, "disagree": 1, "too_close_to_tell": 1}, "on_each_pair's_order": {"agree": 3, "disagree": 0}, "mean_difference": 0.517, "mean_absolute_difference_as_percent_of_the_mean_size": 89.6, "mean_absolute_difference_in_changes_between_members_as_percent_of_their_mean_size": 30.8}}}, {"quantity": "the reaction energy, in eV", "methods_and_checks": ["Plane-wave PAW DFT on slabs in the DFT code, with no zero-point terms. A learned potential proposed the structures, r²SCAN+rVV10 converged them, and any other method is a single point on those. This sort of step hasn't been checked against measurements. Where 17 saddles from the same search were set against experiments, mostly for small molecules on silicon and metals, r²SCAN+rVV10's energy from the gas was off by 0.38 eV on average (70% of their mean size), and too low in 16. RPBE has no dispersion term, so can put a state that dispersion binds, as it does a large adsorbed molecule, far too high. The methods' agreement is therefore also counted without it."], "members": [{"member": "HBr", "note": "Its path ends as Br (on 1 Ti) + H (on 1 O).", "r²SCAN+rVV10": -1.14, "HSE06-D3(BJ)": -1.19, "rev-vdW-DF2": -0.94, "RPBE": -0.44, "ωB97M-V": -1.07}, {"member": "HCl", "note": "Its path ends as Cl (on 1 Ti) + H (on 1 O).", "r²SCAN+rVV10": -1.08, "HSE06-D3(BJ)": -1.08, "rev-vdW-DF2": -0.89, "RPBE": -0.41, "ωB97M-V": -1.02}, {"member": "HF", "note": "Its path ends as F (on 1 Ti) + H (on 1 O).", "r²SCAN+rVV10": -1.23, "HSE06-D3(BJ)": -1.08, "rev-vdW-DF2": -1.03, "RPBE": -0.68, "ωB97M-V": -1.18}], "agreement": {"margin": 0.03, "all methods but RPBE": {"on_each_member's_sign": {"agree": 3, "disagree": 0}, "on_each_pair's_order": {"agree": 1, "disagree": 1, "too_close_to_tell": 1}}, "all methods": {"on_each_member's_sign": {"agree": 3, "disagree": 0}, "on_each_pair's_order": {"agree": 0, "disagree": 1, "too_close_to_tell": 2}}, "HSE06-D3(BJ) against r²SCAN+rVV10": {"on_each_member's_sign": {"agree": 3, "disagree": 0}, "on_each_pair's_order": {"agree": 1, "disagree": 1, "too_close_to_tell": 1}, "mean_difference": 0.0333, "mean_absolute_difference_as_percent_of_the_mean_size": 5.8, "mean_absolute_difference_in_changes_between_members_as_percent_of_their_mean_size": 133.3}, "rev-vdW-DF2 against r²SCAN+rVV10": {"on_each_member's_sign": {"agree": 3, "disagree": 0}, "on_each_pair's_order": {"agree": 3, "disagree": 0}, "mean_difference": 0.197, "mean_absolute_difference_as_percent_of_the_mean_size": 17.1, "mean_absolute_difference_in_changes_between_members_as_percent_of_their_mean_size": 6.7}, "ωB97M-V against r²SCAN+rVV10": {"on_each_member's_sign": {"agree": 3, "disagree": 0}, "on_each_pair's_order": {"agree": 3, "disagree": 0}, "mean_difference": 0.06, "mean_absolute_difference_as_percent_of_the_mean_size": 5.2, "mean_absolute_difference_in_changes_between_members_as_percent_of_their_mean_size": 13.3}, "RPBE against r²SCAN+rVV10": {"on_each_member's_sign": {"agree": 3, "disagree": 0}, "on_each_pair's_order": {"agree": 2, "disagree": 0, "too_close_to_tell": 1}, "mean_difference": 0.64, "mean_absolute_difference_as_percent_of_the_mean_size": 55.7, "mean_absolute_difference_in_changes_between_members_as_percent_of_their_mean_size": 100.0}}}]}